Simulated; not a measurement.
{"formula": "Na3InSb2", "space_group": "P2_1/c", "property": "effective masses", "method": {"name": "r²SCAN+rVV10 without spin–orbit coupling or phonons, as the bare bands' conductivity masses, averaged over each edge's carriers at 300 K", "program": "The DFT code and BoltzTraP2 26.3.1", "known_error": "In our tests against HSE06 with spin–orbit coupling, r²SCAN's mean masses were 8% off for the electrons of 12 semiconductors and 13% off for the holes of nine, which were mostly too light."}, "notes": ["A carrier's mass is the harmonic mean over directions.", "The distance to the next band is the least at one k-point, among the states within 0.1 eV of the edge.", "Spin–orbit coupling on its heavy atoms can change the masses markedly.", "Coordinates of k are in the reciprocal axes of the conventional cell.", "The remaining notes are on the crystal's structure and ground state.", "Without spin–orbit coupling, a narrow gap in r²SCAN+rVV10 of a compound of Sb, Te, Hg or Tl can be too wide as well as too narrow.", "With spin–orbit coupling a gap in r²SCAN+rVV10 is usually too narrow, so it needn't be nearer the real one than the gap without."], "caution": "The crystal's structure or ground state is in some doubt; see the notes after the results.", "structure": {"cell": {"a": 10.286, "b": 7.907, "c": 16.587, "beta": 92.92}, "sites": [["Na", "4e", 0.0626, 0.0104, 0.3935], ["Na", "4e", 0.1163, 0.1527, 0.047], ["Na", "4e", 0.1769, 0.5126, 0.3628], ["Na", "4e", 0.3131, 0.0294, 0.6473], ["Na", "4e", 0.3708, 0.1531, 0.2974], ["Na", "4e", 0.4295, 0.5313, 0.6081], ["In", "4e", 0.1399, 0.6471, 0.7079], ["In", "4e", 0.375, 0.6379, 0.9573], ["Sb", "4e", 0.093, 0.2201, 0.2261], ["Sb", "4e", 0.1496, 0.7388, 0.538], ["Sb", "4e", 0.3716, 0.2287, 0.4773], ["Sb", "4e", 0.3803, 0.7428, 0.7908]], "relaxed_in": "r²SCAN+rVV10", "starting_structure": "a measured one from the Crystallography Open Database"}, "values": {"electron_mass_mₑ": 0.52, "electron_masses_by_direction_mₑ": {"along b": 0.39, "at 15° from a": 0.48, "at 15° from the normal to the ab plane": 0.87}, "electron_density_of_states_mass_mₑ": 0.8, "effective_density_of_conduction_states_at_300_K_per_cm3": 1.8e+19, "conduction_bottom_at": "near k = (0, 0.42, 0)", "distance_to_the_next_conduction_band_eV": 0.0, "hole_mass_mₑ": 0.44, "hole_masses_by_direction_mₑ": {"along b": 0.19, "at 20° from a": 0.81, "at 10° from [101]": 2.2}, "hole_density_of_states_mass_mₑ": 0.69, "effective_density_of_valence_states_at_300_K_per_cm3": 1.4e+19, "valence_top_at": "Γ", "distance_to_the_next_valence_band_eV": 0.0}, "ground_state": {"method": "r²SCAN+rVV10", "program": "dft", "energy_above_hull_meV_per_atom": 0, "magnetic_order": "none"}, "notes_on_the_results": {"notes": ["The remaining notes are on the crystal's structure and ground state.", "The ground state's band edges weren't searched for again with spin–orbit coupling, so its gap with that may be too wide."]}, "run_times": {"this_property": ["r²SCAN+rVV10 single point with band energies, 7 runs (48 atoms, 18 k-points): from 19 s (bands at 1 k-point) to 10 min (bands at 320 k-points) on 16 vCPUs (Intel Xeon), summing to 32 min.", "BoltzTraP2, band interpolation and Boltzmann transport (48 atoms, 12 bands, 631 irreducible k-points): 9 s on 4 vCPUs (Intel Xeon).", "Together these used 8.5 vCPU-hours."]}}